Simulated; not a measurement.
{"formula": "LiRhO2", "space_group": "R-3m", "property": "quasiparticle band gap", "method": {"name": "G₀W₀ from r²SCAN, without phonons or spin–orbit coupling, but for the values that name the coupling", "program": "dft", "known_error": "In our tests on nine compounds of Fe, Co, Ni, Ru or Pt without moments, whose gaps are under 3 eV, G₀W₀ from r²SCAN missed the measured gap by 0.25 eV on average, and was usually too wide."}, "notes": ["For the gap with spin–orbit coupling, each band edge is moved as the coupling moves it in r²SCAN.", "Excitons absorb light below this gap: by some tens of meV in a covalent semiconductor, by up to several tenths of an eV in an oxide, and by 1 to 4 eV where molecular ions or separate groups, such as NO₂⁻ or VO₄³⁻, hold them.", "The DFT code gives the quasiparticle levels, and our own scripts extrapolate them in plane waves and k-points and interpolate them onto a denser mesh of k-points.", "Coordinates of k are in the reciprocal axes of the conventional cell."], "caution": "Some of these results are doubtful; see the notes after them.", "values": {"band_gap_eV": 3.14, "gap_type": "indirect, but nearly direct", "valence_top_at": "near k = (0.22, 0, 1.01)", "conduction_bottom_at": "near k = (0.28, 0, 1.1)", "least_direct_gap_eV": 3.16, "least_direct_gap_at": "near k = (0.26, 0, 1.05)", "numerical_error_eV": 0.06, "quasiparticle_weight_at_valence_top": 0.73, "quasiparticle_weight_at_conduction_bottom": 0.75, "gap_between_the_same_states_in_r²SCAN_eV": 1.85, "gap_between_the_same_states_with_bare_exchange_eV": 12.3, "band_gap_with_spin_orbit_eV": 3.14, "least_direct_gap_with_spin_orbit_eV": 3.16}, "structure": {"cell": {"a": 3.04, "c": 14.09}, "sites": [["Li", "3a", 0, 0, 0], ["Rh", "3b", 0, 0, 0.5], ["O", "6c", 0, 0, 0.2434]], "relaxed_in": "r²SCAN", "starting_structure": "a calculated one from the Materials Project"}, "ground_state": {"method": "r²SCAN", "program": "dft", "energy_above_hull_meV_per_atom": 0, "band_gap_eV": 1.85, "magnetic_order": "none"}, "notes_on_the_results": {"notes": ["At their nearest, the two edges' k-points lie 0.14 Å⁻¹ apart.", "Other k-points, in another valley or along a flat band, lie so near an edge in energy that whether the gap is direct is too close to tell. Taken at face value, the valence band is 0.03 eV lower at a point near k = (0.13, 0.13, 1.5) than at a point near k = (0.22, 0, 1.01).", "On 256 k-points, with the screening and the empty bands cut off at 100 eV, G₀W₀'s gap is an unconverged 2.90 eV. Extrapolating the mesh, from 128 and 256 points, changes that by 0.00 eV. Extrapolating the basis, by runs with harder PAW files and cutoffs of up to 600 eV on a coarser mesh, changes it by +0.24 eV. An edge lies between the mesh's points, where the correction is interpolated. The numerical error is about ±0.06 eV, mostly from the basis.", "Spin–orbit coupling changes r²SCAN's gap by under 0.02 eV."]}, "run_times": {"this_property": ["G₀W₀@r²SCAN quasiparticle energies with their ground state, 6 runs (4 atoms): from 4 s (16 k-points, 101 bands, 100 eV screening cutoff) to 29 s (16 k-points, 1,271 bands, 600 eV screening cutoff) on 4 vCPUs (AMD EPYC), summing to 75 s.", "r²SCAN single point with band energies, 2 runs (4 atoms, 256 k-points): 4 s (bands at 5 k-points) and 6 s (bands at 31 k-points) on 4 vCPUs (AMD EPYC).", "r²SCAN+SOC single point with band energies (4 atoms, 256 k-points, with a search for the band edges over many further k-points): 7 s on 4 vCPUs (AMD EPYC).", "Together these used 6.1 vCPU-minutes."]}}